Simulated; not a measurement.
{"formula": "TiIrSn", "space_group": "F-43m", "property": "orbital make-up of the electronic states", "method": {"name": "r²SCAN, with Löwdin's projections of the states", "program": "our DFT code", "known_error": "In our tests on 61 crystals, our DFT code and VASP agreed within 0.05 eV on a centre and 1 point on a share nine times in ten, but another choice of orbitals often changes a share by 10 to 60% of itself, and typically moves a centre by 0.1 eV, or by 0.3 for an early metal's d and 0.7 for a metal's p."}, "notes": ["Our DFT code projects the states on free atoms' orbitals, made orthogonal by Löwdin's method, and our own script averages over energy, so counts and shares are approximate.", "A shell's centre is the mean energy of the middle 80% of its filled states, over all its element's atoms, and its marks are the means around their 10% and 90% points. Its count includes its share of the bonds, so a formally empty shell has one too.", "Energies are from the Fermi level, and states are counted down to −12 eV, or −17 for Ti 3d, Sn 5s and Sn 5p. A shell may have gaps between its marks, so its centre is a mean and needn't be a level. Weight in a distant band can pull a mark far out, and the centre too.", "Densities of states are of both spins, and are converged to about 5%, except beside narrow peaks and in dips. Those at the Fermi level are averaged over about 0.1 eV, so beside a steep edge they take in its tail.", "The rest of the states lies in shells that aren't named, such as most elements' outer s, or in no orbital, as between the atoms. Most metals' empty p shells aren't projected on, so their neighbours' counts and shares take in part of that weight.", "These states are calculated without spin–orbit coupling, which would split Ir 5d and Sn 5p.", "The remaining notes are on the crystal's structure and ground state.", "The crystal lies 59 meV per atom above another structure of this formula, one built by analogy with a form of TiRhSn, in space group Cm.", "r²SCAN can give a metal moments that are too large, or that the real one lacks, and can choose the wrong order."], "caution": "The crystal's structure or ground state is in some doubt; see the notes after the results.", "values": {"filled_shells": {"Ti 3d": {"electrons_per_atom": 2.7, "centre_eV": -1.67, "lower_mark_eV": -4.4, "upper_mark_eV": -0.2}, "Ir 5d": {"electrons_per_atom": 8.1, "centre_eV": -2.82, "lower_mark_eV": -4.2, "upper_mark_eV": -1.5}, "Sn 5s": {"electrons_per_atom": 1.4, "centre_eV": -7.75, "lower_mark_eV": -9.1, "upper_mark_eV": -2.9}, "Sn 5p": {"electrons_per_atom": 2.9, "centre_eV": -2.99, "lower_mark_eV": -5.0, "upper_mark_eV": -0.3}}, "states_at_the_fermi_level_per_eV_per_atom": 0.86, "mean_states_per_eV_per_atom_in_ranges_from_the_fermi_level": {"−1.5 to 0 eV": 0.73, "−0.3 to 0 eV": 1.07, "0 to 0.3 eV": 0.73, "0 to 1.5 eV": 0.36}, "shares_at_the_fermi_level_percent": {"Ti 3d": 43, "Sn 5p": 31, "Ir 5d": 19, "Sn 5s": 1, "the rest": 7}, "states_at_the_fermi_level_per_eV_per_atom_of_its_element": {"Ti 3d": 1.11, "Ir 5d": 0.49, "Sn 5s": 0.023, "Sn 5p": 0.79}}, "structure": {"cell": {"a": 6.172}, "sites": [["Ti", "4a", 0, 0, 0], ["Ir", "4c", 0.25, 0.25, 0.25], ["Sn", "4b", 0.5, 0.5, 0.5]], "relaxed_in": "r²SCAN", "starting_structure": "a calculated one from the Materials Project"}, "ground_state": {"method": "r²SCAN", "program": "our DFT code", "energy_above_hull_meV_per_atom": 59, "magnetic_order": "ferromagnetic"}, "notes_on_the_results": {"notes": ["Within 1.5 eV of the Fermi level the density of states, per eV and atom and averaged over about 0.1 eV, is highest (1.38) at −0.35 eV. It stays above half of that from −0.68 to +0.18 eV. Unaveraged, it is under 0.002, as in a gap or a very light band, from about +0.67 to +0.97 eV.", "The remaining notes are on the crystal's structure and ground state.", "Spin–orbit coupling takes the ground state's density of states at the Fermi level from 0.86 to 1.04 per eV per atom. So large a change may come from a sharp peak, and is then unreliable."]}, "run_times": {"this_property": ["Our DFT code, r²SCAN single point with density of states (3 atoms, 10×10×10 k-mesh, 18×18×18 k-mesh for the density of states, spin-polarised): 35 s on 4 vCPUs (AMD EPYC)."]}}